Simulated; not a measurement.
{"formula": "Fe2CoGaC", "space_group": "C2/m", "property": "relaxed structure and formation energy", "method": {"name": "r²SCAN", "program": "dft", "known_error": "On magnetic metals in our tests, it missed measured formation enthalpies by 0.08 eV per atom and volumes by 2% on average. Its competing phases and elements may have used any of our builds. Put on one zero, their energies agreed within 0.13 meV per atom in nine of ten, but about one magnetic run in fifty ended in another state."}, "notes": ["A learned potential took the relaxation's first steps, and DFT finished it. No distortion of lower symmetry was looked for, except any that an order of spins or orbitals brings, so the crystal may be unstable against one.", "The hull is built from a list of measured and predicted phases of these elements, in the same method. Most of those were relaxed by a learned potential and then loosely by DFT, which in a few left the potential's cell as it was.", "In our tests the cohesive energies of 22 transition metals missed by 0.4 eV per atom on average, and a compound carries its elements' errors in proportion.", "The states at the Fermi level are averaged over about 0.1 eV.", "Our list of phases has no other structure of this formula, so none was compared.", "r²SCAN puts the magnetic metals Cr, Fe and Co too low in energy beside many of their compounds, so one that has been made can seem unstable, most of all where that element is among its competing phases. In our tests, the formation energies of CoSb, Co₂P, Zr₂Co, HfCo₂, FeGe, FeSi and Cr₃Si lay about 0.1 to 0.2 eV per atom above measured ones, but those of Pt's alloys with Cr or Fe (CrPt₃, FePt, FePt₃ and Fe₃Pt) lay about as far below.", "r²SCAN can give a metal moments that are too large, or that the real one lacks, and can choose the wrong order."], "caution": "Some of these results are doubtful; see the notes after them.", "values": {"formation_energy_eV_per_atom": 0.051, "energy_above_hull_meV_per_atom": 202, "cohesive_energy_eV_per_atom": 4.85, "band_gap_eV": 0.0, "states_at_fermi_level_per_eV_per_atom": 0.5, "unenhanced_sommerfeld_coefficient_mJ_per_K2_per_mol_of_atoms": 1.19, "density_g_per_cm3": 7.63, "volume_Å3_per_atom": 10.99, "magnetic_order": "antiferromagnetic", "kind_of_order_is_decided_in_this_method": true, "net_moment_μB_per_formula_unit": 0.0, "dimensions_of_bonding": 3, "is_polar": false, "nearest_neighbours_Å": {"Co–C": 1.89, "Fe–C": 1.91, "Co–Ga": 2.61}, "neighbours": {"Fe": "2 C at 1.91 Å (180° apart), 4 Fe (2 at 2.61 and 2 at 2.78 Å), 4 Co (2 at 2.66 and 2 at 2.71 Å) and 4 Ga (2 at 2.66 and 2 at 2.71 Å)", "Co": "2 C at 1.89 Å (180° apart), 4 Ga (2 at 2.61 and 2 at 2.78 Å) and 8 Fe (4 at 2.66 and 4 at 2.71 Å)", "Ga": "4 Co (2 at 2.61 and 2 at 2.78 Å) and 8 Fe (4 at 2.66 and 4 at 2.71 Å) [cuboctahedron]", "C": "2 Co at 1.89 Å and 4 Fe at 1.91 Å [CCo₂Fe₄ octahedron, angles 86 to 94°]"}, "shortest_distances_of_other_pairs_Å": {"Co–Co": 3.78, "Ga–Ga": 3.78}, "lowest_mixture_of_other_formulas": [{"formula": "Fe3Ga", "space_group": "Pm-3m", "share_of_atoms": 0.4, "formation_energy_eV_per_atom": -0.126, "structure_is_from": "the Materials Project"}, {"formula": "Co2FeGa", "space_group": "Fm-3m", "share_of_atoms": 0.4, "formation_energy_eV_per_atom": -0.252, "structure_is_from": "the Materials Project"}, {"formula": "C", "share_of_atoms": 0.2}], "energy_above_that_mixture_meV_per_atom": 202}, "structure": {"cell": {"a": 5.564, "b": 5.226, "c": 3.78, "beta": 91.55}, "sites": [["Fe", "4e", 0.25, 0.25, 0], ["Co", "2c", 0, 0, 0.5], ["Ga", "2d", 0, 0.5, 0.5], ["C", "2a", 0, 0, 0]], "relaxed_in": "r²SCAN", "before_relaxation": {"source": "a calculated one from the Alexandria database", "space_group": "P4/mmm", "cell": {"a": 3.753, "c": 3.76}, "sites": [["Fe", "2e", 0, 0.5, 0.5], ["Co", "1a", 0, 0, 0], ["Ga", "1c", 0.5, 0.5, 0], ["C", "1b", 0, 0, 0.5]]}}, "notes_on_the_results": {"notes": ["The crystal's relaxation began in space group P4/mmm with 5 atoms in the primitive cell, and didn't keep that symmetry.", "The formation energy is relative to ferromagnetic bcc Fe, ferromagnetic fcc Co (lower in r²SCAN than its usual form), α-Ga and graphite.", "Against the structure on which the magnetic orders were first compared, the lowest one's relaxation strains the crystal by up to 4.3%."]}, "run_times": {"relaxation_and_ground_state": ["The learned potential PET-OMat, first guess at the structure, which DFT may not use (5 atoms): 11 s on 4 vCPUs (AMD EPYC).", "r²SCAN single point, 16 runs: from 7 s (5 atoms, 180 k-points, spin-polarised) to 49 s (10 atoms, 432 k-points, spin-polarised, light settings) on 4 vCPUs (AMD EPYC), summing to 4.6 min.", "r²SCAN single point, 3 runs (10 atoms, spin-polarised): from 9 s (432 k-points, light settings) to 16 s (800 k-points) on 16 vCPUs (AMD EPYC), summing to 36 s.", "r²SCAN relaxation (5 atoms, 686 k-points, spin-polarised, 6 steps): 19 s on 4 vCPUs (AMD EPYC).", "r²SCAN relaxation (10 atoms, 7×7×7 k-mesh, spin-polarised, 6 steps): 18 s on 16 vCPUs (AMD EPYC).", "r²SCAN single point (5 atoms, 686 k-points, spin-polarised, light settings): 35 s on 4 vCPUs (AMD EPYC).", "r²SCAN single point with band energies (10 atoms, 800 k-points, bands at 552 k-points, spin-polarised): 37 s on 16 vCPUs (AMD EPYC).", "Together these used 47 vCPU-minutes."]}}